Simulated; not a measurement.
{"formula": "Ca3P2", "space_group": "Ia-3", "property": "band gap", "method": {"name": "HSE06, without phonons or spin–orbit coupling, but for the values that name the coupling", "program": "dft", "known_error": "In our tests on 150 semiconductors to which it gave 1 to 4 eV, HSE06 missed the measured gap by 0.3 eV on average, and was up to about 1 eV too narrow in ionic ones."}, "caution": "The crystal's structure or ground state is in some doubt; see the notes after the results.", "structure": {"cell": {"a": 13.36}, "sites": [["Ca", "48e", 0.0977, 0.1384, 0.632], ["P", "8a", 0, 0, 0], ["P", "24d", 0.2846, 0, 0.25]], "relaxed_in": "r²SCAN+rVV10", "starting_structure": "a guess, made by putting other elements into another crystal's structure, and relaxing or resizing it with learned potentials"}, "values": {"band_gap_eV": 2.59, "gap_type": "direct", "valence_top_at": "Γ", "conduction_bottom_at": "Γ", "least_direct_gap_eV": 2.59, "band_gap_with_spin_orbit_eV": 2.59}, "ground_state": {"method": "r²SCAN+rVV10", "program": "dft", "energy_above_hull_meV_per_atom": 29, "band_gap_eV": 2.18, "magnetic_order": "none"}, "notes_on_the_results": {"notes": ["The valence bands are as high at H, to within 0.01 eV.", "Spin–orbit coupling doesn't change the gap in r²SCAN on this structure, and so is taken not to change HSE06's.", "The remaining notes are on the crystal's structure and ground state.", "The crystal lies 29 meV per atom above another structure of this formula, one from OQMD in space group C2/m."]}, "run_times": {"this_property": ["HSE06 single point with band energies (40 atoms, 2×2×2 k-mesh, bands at 1 k-point): 22 s on 32 vCPUs (Intel Xeon).", "r²SCAN single point (40 atoms, 2×2×2 k-mesh): 20 s on 4 vCPUs (Intel Xeon).", "r²SCAN single point (40 atoms, 32 k-points): 14 s on 16 vCPUs (AMD EPYC).", "r²SCAN single point with band energies, 2 runs (40 atoms, 2×2×2 k-mesh): 7 s (bands at 4 k-points) and 29 s (bands at 8 k-points) on 16 vCPUs.", "r²SCAN+SOC single point with band energies (40 atoms, 2×2×2 k-mesh, with a search for the band edges over many further k-points): 27 s on 16 vCPUs (AMD EPYC).", "Together these used 34 vCPU-minutes.", "Of these, the runs added for a study of the band edges with spin–orbit coupling (methods run: r²SCAN, r²SCAN+SOC) used 22 vCPU-minutes.", "A calculation may also rest on runs that weren't added for it."]}}